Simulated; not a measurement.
{"formula": "Fe3Pd12Ga", "space_group": "P4/mmm", "property": "magnetic moments under pressure", "method": {"name": "r²SCAN, from cells of slightly less and more volume with the shape and atoms relaxed, at 0 K", "program": "dft", "known_error": "In our tests of r²SCAN on three strongly magnetic metals, the net moment's fall with pressure was within 12% of the measured one in two of them, but three times too small in YFe₂, and in 29 crystals whose d ln m/d ln V was 1 or more, another meta-GGA found no magnetic order in half, and typically differed by a factor of two in the rest."}, "notes": ["The remaining notes are on the crystal's structure and ground state.", "r²SCAN puts the magnetic metals Cr, Fe and Co too low in energy beside many of their compounds, so one that has been made can seem unstable, most of all where that element is among its competing phases.", "r²SCAN can give a metal moments that are too large, or that the real one lacks, and can choose the wrong order."], "caution": "The crystal's structure or ground state is in some doubt; see the notes after the results.", "values": {"log_moment_slope_with_log_volume": 0.16, "hydrostatic_bulk_modulus_GPa": 184}, "structure": {"cell": {"a": 3.87, "c": 15.436}, "sites": [["Fe", "1a", 0, 0, 0], ["Fe", "2g", 0, 0, 0.2511], ["Pd", "1c", 0.5, 0.5, 0], ["Pd", "1d", 0.5, 0.5, 0.5], ["Pd", "2h", 0.5, 0.5, 0.2483], ["Pd", "4i", 0, 0.5, 0.1241], ["Pd", "4i", 0, 0.5, 0.3729], ["Ga", "1b", 0, 0, 0.5]], "relaxed_in": "r²SCAN", "starting_structure": "a calculated one from the Alexandria database"}, "ground_state": {"method": "r²SCAN", "program": "dft", "energy_above_hull_meV_per_atom": 18, "magnetic_order": "ferromagnetic", "kind_of_order_is_decided_in_this_method": false}, "notes_on_the_results": {"notes": ["With 2% less and more volume (steps of 0.02 in ln V), and the shape and atoms relaxed, in the same magnetic order, the pressure changes by +3.87 and −3.48 GPa, which is a bulk modulus of 184 GPa. Each 1% of volume changes a by 0.33% and c by 0.33%.", "The integral of the spin density's size, which is 0.94 μB per atom, changes by −0.34% when squeezed and by +0.30% when stretched, so d ln m/d ln V is 0.16. The net moment changes by −0.027 and +0.023 μB per formula unit.", "The remaining notes are on the crystal's structure and ground state.", "The magnetic order is undecided, since the lowest states are too close to rank with confidence."]}, "run_times": {"this_property": ["r²SCAN relaxation in a fixed cell, 7 runs (16 atoms, 392 k-points, spin-polarised): from 20 s (2 steps) to 68 s (3 steps) on 16 vCPUs, summing to 5.8 min."]}}